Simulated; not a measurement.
{"material": "amorphous SiO₂/largely crystalline HfO₂ with an oxide layer of 75% Sr and 25% Ta", "family": "dipole layers between amorphous silica and largely crystalline hafnia", "design": {"dopant": "Sr", "codopant": "Ta", "share": 25}, "added_cations_1e14_per_cm2": {"Sr": 5.44, "Ta": 1.81}, "method": "Learned potentials made this structure. NEP89 quenched the two films, and PET-MAD relaxed them, and then, with every mass set to 25 u, melted the middle of the stack at 5000 K, held it at 3200 K for 4.5 ps, cooled it to 1400 K in 9 ps and then to 100 K, and relaxed it. r²SCAN at 500 eV (PAW, Γ point, dipole correction) then relaxed it for up to 12 steps, towards 0.12 eV/Å. Atoms tagged 0 stayed where the potentials put them, and those tagged 2 moved as one body. The undoped stacks' and crystalline oxides' values were calculated beforehand in the DFT code, with the same PAW files. A threshold shift is the vacuum step of a blank, which is the same stack with a layer of HfO₂, less this stack's.", "check_against_measurements": "This method missed its check: for six elements, differences between mean shifts were 0.32 V off, where 0.25 was allowed and predicting no change gives 0.44. That supports a large change's direction, and not its size. The other quantities are unchecked. Measured with Sr alone, in other stacks: the most negative of five caps of unknown dose (Kirsch et al., Applied Physics Letters, 2008), whose shifts were 0.25 to 0.6 V in size (Sivasubramani et al., VLSI Symposium 2007).", "limits": "There is no silicon channel, gate metal or fixed charge, and the layer was put at the interface by hand. The potentials have no explicit long-range electrostatics. PET-MAD's energies favour large dipoles more than r²SCAN's do, so it probably exaggerates differences between layers. The slab's free faces can set its gap. The melt's height is fixed by an assumed volume for each oxide, which the added thickness mostly repeats.", "note": "This is one small glass. Its step scatters from glass to glass by 0.6 to 1.2 V, depending on the layer, so only the mean of many is a prediction. A state's shares are as the DFT code divides it among the atoms, and another division would give other shares.", "zero_of_the_shifts": "The blank only adds HfO₂ to HfO₂, which should shift nothing, yet its vacuum step lies 0.26 ± 0.05 V from that of the stack with no layer, for an unknown cause. So the zero of these shifts is unsure by about that much, and those from the blank were mostly more negative than the measured ones.", "threshold_shift_of_all_cells_V": {"mean": -0.908, "standard_error": 0.078, "cells": 128, "mean_from_the_stack_with_no_layer": -0.643}, "r2SCAN": {"vacuum_step_hafnia_less_silica_eV": 0.076, "slab_gap_eV": 3.614, "highest_filled_state_shares": {"Si": 0.0, "O": 0.96, "Hf": 0.03, "Ta": 0.0, "Sr": 0.0}, "lowest_empty_state_shares": {"Si": 0.23, "O": 0.69, "Hf": 0.0, "Ta": 0.0, "Sr": 0.08}, "threshold_shift_V": -1.472, "largest_force_left_eV_per_angstrom": 0.092, "dopants": {"Sr": {"effective_coordination_number": 5.49, "oxygen_bond_angstrom": 2.575, "share_of_its_oxygens_on_Si": 0.53, "share_of_its_oxygens_on_Hf": 0.47}, "Ta": {"effective_coordination_number": 4.54, "oxygen_bond_angstrom": 1.926, "share_of_its_oxygens_on_Si": 0.2, "share_of_its_oxygens_on_Hf": 0.6}}, "Si_O_Si_bridges": 43, "oxygens_on_one_Si": 10, "O_O_bonds": 0}, "structure_from_the_learned_potentials": {"cell_angstrom": [10.5, 10.5, 29.0], "elements": "Si O O Si O O O O O O O O O O Si O O O O Si O Si O Si O O O Si O O Si O Si Si O O O O O Si O O Si Si Si Si Si O O O O O O Si Si O O O Si Si Si Si O O O O O O Si Si O O O O Hf O O Hf Hf O O Hf O O O O O Hf Hf O O Hf Hf O O Hf O O O O O Hf O O O Hf Hf Hf O O Hf O O O Hf O O O O O O O O Hf O Hf Hf Hf Hf O O O O O O O O Hf Hf Hf Hf O O O Ta O O O Sr O Ta O O O Sr O O Sr Sr O Sr O Sr", "tags": "1001111100110100100000001010110110011001000101000001100100111100111110012212212222211111122211212111212122211212122211221122112121112212122211111111111111111111111", "positions_angstrom": [[5.585, 5.117, 9.809], [6.033, 1.217, 6.25], [3.886, 8.082, 8.566], [4.385, 2.474, 10.813], [9.136, 0.649, 13.177], [2.279, 7.9, 13.664], [10.424, 10.35, 9.816], [4.493, 4.094, 10.492], [4.447, 2.524, 7.976], [1.002, 2.716, 5.213], [4.261, 2.156, 12.386], [7.796, 2.221, 11.386], [8.086, 0.843, 7.936], [1.472, 8.001, 9.714], [3.244, 1.565, 8.506], [6.092, 9.52, 7.782], [0.906, 4.537, 12.983], [9.304, 9.105, 7.985], [6.905, 5.936, 5.978], [1.547, 9.244, 5.817], [5.449, 5.414, 8.229], [9.769, 4.477, 8.446], [0.288, 3.91, 7.346], [2.596, 6.413, 5.94], [9.397, 3.506, 14.34], [10.462, 9.365, 5.538], [1.937, 9.632, 11.636], [6.982, 0.121, 6.952], [5.452, 6.57, 10.454], [3.017, 2.002, 10.044], [2.14, 1.703, 5.828], [9.019, 4.472, 11.8], [5.54, 7.99, 11.274], [4.805, 9.402, 8.753], [7.857, 9.764, 5.884], [9.028, 3.268, 9.284], [4.098, 7.996, 12.013], [8.753, 5.523, 7.756], [1.642, 5.239, 5.342], [4.9, 0.931, 13.296], [5.622, 3.816, 6.077], [9.032, 7.354, 5.921], [8.516, 5.862, 6.192], [6.902, 0.91, 11.073], [4.952, 2.414, 6.426], [0.681, 9.139, 10.693], [9.152, 8.893, 6.349], [4.192, 6.049, 5.92], [2.104, 0.169, 5.276], [2.278, 7.878, 5.235], [9.487, 4.816, 5.33], [5.644, 1.599, 10.236], [9.355, 10.19, 15.614], [5.515, 5.344, 6.593], [2.284, 7.912, 8.317], [5.384, 9.275, 10.246], [2.138, 6.531, 7.495], [2.01, 1.713, 7.464], [8.958, 10.37, 9.019], [2.401, 7.48, 15.297], [9.837, 4.71, 13.282], [8.272, 3.571, 10.696], [3.814, 0.082, 8.344], [1.738, 9.137, 7.42], [10.497, 5.366, 9.578], [7.861, 10.359, 10.255], [7.051, 4.564, 10.203], [3.815, 10.195, 13.431], [3.0, 8.979, 12.706], [0.465, 4.179, 5.755], [3.65, 2.209, 5.478], [6.942, 8.0, 11.989], [7.251, 10.186, 23.721], [2.003, 3.174, 23.738], [6.964, 5.009, 19.043], [2.004, 10.179, 23.726], [4.447, 6.671, 23.787], [10.207, 4.863, 19.408], [5.876, 3.175, 22.246], [9.691, 3.178, 23.784], [7.251, 3.182, 23.714], [0.631, 10.18, 22.254], [9.693, 6.682, 23.778], [2.079, 0.983, 17.545], [5.957, 6.532, 20.16], [6.602, 6.735, 17.697], [5.228, 1.394, 14.772], [9.0, 1.689, 19.825], [10.203, 8.512, 19.405], [2.003, 6.682, 23.736], [4.447, 3.169, 23.782], [0.633, 3.181, 22.263], [6.037, 2.709, 16.269], [3.448, 0.221, 19.799], [10.016, 4.929, 21.969], [3.075, 8.52, 19.766], [2.04, 8.427, 21.774], [0.374, 10.353, 20.223], [4.83, 4.212, 15.608], [6.22, 0.382, 12.457], [7.288, 8.429, 21.769], [0.743, 10.237, 16.728], [10.014, 8.431, 21.963], [0.644, 1.426, 15.345], [2.043, 4.932, 21.781], [8.546, 8.43, 23.351], [3.295, 1.422, 23.359], [5.234, 1.39, 19.509], [8.306, 9.283, 19.296], [7.289, 4.937, 21.765], [6.443, 8.325, 19.052], [4.446, 10.172, 23.785], [8.52, 3.6, 19.603], [9.692, 10.18, 23.777], [8.542, 1.43, 23.348], [7.286, 1.43, 21.762], [1.578, 8.855, 18.577], [8.675, 6.086, 18.945], [10.015, 1.433, 21.964], [4.76, 1.423, 21.963], [3.091, 6.546, 19.902], [9.906, 1.02, 18.158], [4.765, 4.926, 21.972], [3.295, 8.421, 23.36], [5.735, 3.357, 20.131], [3.945, 4.808, 19.883], [8.543, 4.929, 23.351], [8.243, 10.373, 17.396], [5.877, 10.175, 22.252], [5.894, 10.109, 20.185], [9.849, 8.781, 17.442], [0.415, 2.912, 20.124], [2.039, 1.434, 21.774], [4.763, 8.423, 21.969], [0.378, 6.72, 20.147], [7.253, 6.681, 23.73], [7.331, 1.294, 18.788], [0.634, 6.68, 22.26], [5.882, 6.676, 22.257], [3.298, 4.923, 23.365], [1.877, 1.431, 19.456], [0.233, 4.58, 17.611], [2.056, 8.992, 15.879], [4.837, 5.004, 18.184], [5.432, 5.943, 16.297], [6.711, 6.356, 15.12], [9.359, 6.163, 13.762], [1.486, 6.257, 15.637], [8.705, 8.624, 13.574], [10.131, 8.269, 11.507], [9.355, 1.535, 14.716], [5.002, 1.651, 17.559], [4.0, 7.196, 15.734], [6.604, 9.366, 17.2], [4.318, 9.946, 16.492], [4.526, 8.514, 18.492], [7.775, 1.616, 15.925], [1.701, 3.869, 15.813], [1.735, 5.707, 11.201], [7.081, 4.234, 17.113], [8.583, 6.754, 10.561], [3.143, 2.988, 19.538], [8.974, 5.941, 16.301]]}, "structure_after_r2SCAN": {"cell_angstrom": [10.5, 10.5, 29.0], "elements": "Si O O Si O O O O O O O O O O Si O O O O Si O Si O Si O O O Si O O Si O Si Si O O O O O Si O O Si Si Si Si Si O O O O O O Si Si O O O Si Si Si Si O O O O O O Si Si O O O O Hf O O Hf Hf O O Hf O O O O O Hf Hf O O Hf Hf O O Hf O O O O O Hf O O O Hf Hf Hf O O Hf O O O Hf O O O O O O O O Hf O Hf Hf Hf Hf O O O O O O O O Hf Hf Hf Hf O O O Ta O O O Sr O Ta O O O Sr O O Sr Sr O Sr O Sr", "tags": "1001111100110100100000001010110110011001000101000001100100111100111110012212212222211111122211212111212122211212122211221122112121112212122211111111111111111111111", "positions_angstrom": [[5.634, 5.107, 9.801], [6.033, 1.217, 6.25], [3.886, 8.082, 8.566], [4.368, 2.458, 10.772], [9.007, 0.895, 13.079], [2.078, 7.923, 13.478], [10.405, 10.424, 9.762], [4.578, 4.057, 10.468], [4.447, 2.524, 7.976], [1.002, 2.716, 5.213], [4.22, 2.138, 12.338], [7.675, 2.189, 11.24], [8.086, 0.843, 7.936], [1.437, 8.025, 9.685], [3.244, 1.565, 8.506], [6.092, 9.52, 7.782], [0.805, 4.536, 13.14], [9.304, 9.105, 7.985], [6.905, 5.936, 5.978], [1.547, 9.244, 5.817], [5.449, 5.414, 8.229], [9.769, 4.477, 8.446], [0.288, 3.91, 7.346], [2.596, 6.413, 5.94], [9.145, 3.728, 14.422], [10.462, 9.365, 5.538], [1.907, 9.72, 11.519], [6.982, 0.121, 6.952], [5.541, 6.554, 10.474], [2.981, 2.03, 10.018], [2.14, 1.703, 5.828], [9.06, 4.261, 11.765], [5.471, 7.978, 11.287], [4.805, 9.402, 8.753], [7.857, 9.764, 5.884], [9.042, 3.206, 9.199], [3.958, 7.947, 11.89], [8.753, 5.523, 7.756], [1.642, 5.239, 5.342], [4.824, 0.906, 13.239], [5.622, 3.816, 6.077], [9.032, 7.354, 5.921], [8.516, 5.862, 6.192], [6.823, 0.848, 11.018], [4.952, 2.414, 6.426], [0.642, 9.198, 10.608], [9.152, 8.893, 6.349], [4.192, 6.049, 5.92], [2.104, 0.169, 5.276], [2.278, 7.878, 5.235], [9.487, 4.816, 5.33], [5.549, 1.487, 10.179], [9.066, 10.345, 15.475], [5.515, 5.344, 6.593], [2.284, 7.912, 8.317], [5.366, 9.264, 10.251], [2.138, 6.531, 7.495], [2.01, 1.713, 7.464], [8.932, 10.36, 9.006], [2.057, 7.572, 15.147], [9.714, 4.72, 13.241], [8.281, 3.495, 10.601], [3.814, 0.082, 8.344], [1.738, 9.137, 7.42], [10.441, 5.351, 9.624], [7.829, 10.306, 10.236], [7.117, 4.572, 10.147], [3.762, 10.146, 13.339], [2.908, 8.987, 12.586], [0.465, 4.179, 5.755], [3.65, 2.209, 5.478], [6.803, 8.079, 12.11], [6.896, 10.295, 23.537], [1.648, 3.284, 23.555], [6.624, 5.125, 18.885], [1.648, 10.288, 23.543], [4.091, 6.781, 23.604], [9.865, 4.976, 19.245], [5.52, 3.284, 22.063], [9.335, 3.288, 23.601], [6.895, 3.291, 23.531], [0.275, 10.289, 22.071], [9.337, 6.791, 23.595], [1.783, 1.013, 17.427], [5.605, 6.641, 19.973], [6.229, 6.851, 17.506], [5.045, 1.387, 14.723], [8.634, 1.819, 19.661], [9.816, 8.602, 19.237], [1.648, 6.791, 23.553], [4.091, 3.279, 23.599], [0.277, 3.29, 22.08], [5.715, 2.784, 16.181], [3.071, 0.29, 19.668], [9.66, 5.038, 21.785], [2.682, 8.607, 19.585], [1.684, 8.536, 21.591], [0.036, 10.441, 20.038], [4.484, 4.226, 15.457], [6.177, 0.378, 12.445], [6.932, 8.538, 21.586], [0.425, 10.302, 16.631], [9.659, 8.54, 21.779], [0.387, 1.577, 15.292], [1.687, 5.041, 21.598], [8.19, 8.539, 23.168], [2.94, 1.531, 23.176], [4.848, 1.504, 19.371], [7.938, 9.396, 19.128], [6.934, 5.046, 21.582], [6.063, 8.444, 18.872], [4.091, 10.281, 23.601], [8.172, 3.73, 19.431], [9.337, 10.289, 23.594], [8.187, 1.539, 23.165], [6.931, 1.539, 21.579], [1.187, 8.919, 18.365], [8.341, 6.204, 18.728], [9.659, 1.542, 21.781], [4.404, 1.532, 21.78], [2.748, 6.637, 19.714], [9.559, 1.122, 18.012], [4.409, 5.035, 21.788], [2.94, 8.531, 23.177], [5.4, 3.477, 19.953], [3.6, 4.898, 19.713], [8.187, 5.038, 23.168], [7.89, 10.496, 17.25], [5.521, 10.285, 22.069], [5.53, 10.217, 19.994], [9.455, 8.88, 17.267], [0.063, 3.024, 19.946], [1.684, 1.544, 21.591], [4.408, 8.532, 21.786], [0.024, 6.83, 19.972], [6.897, 6.79, 23.547], [6.974, 1.429, 18.614], [0.278, 6.789, 22.076], [5.526, 6.785, 22.074], [2.943, 5.032, 23.181], [1.524, 1.523, 19.319], [-0.07, 4.693, 17.469], [1.726, 9.108, 15.652], [4.478, 5.083, 18.003], [5.117, 5.973, 16.126], [6.388, 6.322, 14.923], [9.191, 6.245, 13.361], [1.024, 6.436, 15.455], [8.658, 8.938, 13.447], [10.087, 8.363, 11.442], [9.127, 1.712, 14.668], [4.616, 1.757, 17.429], [3.621, 7.189, 15.588], [6.243, 9.51, 17.04], [3.952, 10.088, 16.379], [4.146, 8.625, 18.326], [7.504, 1.772, 15.814], [1.468, 4.02, 15.677], [1.5, 5.966, 11.438], [6.729, 4.358, 16.958], [8.475, 6.647, 10.969], [2.832, 3.046, 19.399], [8.678, 6.022, 16.142]]}, "run_times": ["melt and quench of 2 cells with the learned potential PET-MAD, 64 runs (163 atoms): 2,571 to 5,003 s each on 4 vCPUs (AMD EPYC, Intel Xeon).", "r²SCAN relaxation, 128 runs (163 atoms): 130 to 856 s each on 16 vCPUs (AMD EPYC, Intel Xeon).", "HSE06 single point, 4 runs (163 atoms): 419 to 709 s each on 16 vCPUs (AMD EPYC, Intel Xeon)."]}